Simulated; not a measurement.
{"subject": "A step of wet etching: the Ge–Si bond of Ge(SiH₃)(OH)₂–SiH₃, attacked in water by NH₂O⁻, with 3 further water molecules", "context": "The cluster is a free molecule that stands for one site of SiGe, with no lattice to hold it. The etchant is met in alkalis with hydroxylamine. Clusters and etchants are crossed systematically, so this needn't be a workable etch, and one step's rate isn't a film's etch rate.", "cluster_smiles": "[OH][Ge:1]([OH])([SiH3])[SiH3:2]", "etchant_smiles": "[O-:3]N", "numbered_atoms": "1 is the centre, 2 leaves it, and 3 or an atom like it attacks. Protons on N, O, S and halogens are free to move, so the names are of the starting forms.", "total_charge": -1, "method": {"search": "A learned potential (OrbMol-v2), with a correction for the solvent that we fitted to DFT, searched at random for the complexes, intermediates and saddles, with protons passing directly or by way of the other molecules. It kept only paths on which the named etchant breaks the named bond, though a water may bind the centre too, and which leave the cluster's other bonds whole. So an attack by another of the molecules, on another bond or on a capping group may be faster. Most of that search ran on a quicker network that we taught to copy the potential, which then refined the lowest. All structures are closed shells, so no path by way of radicals, or of the solid's own electrons and holes, was searched.", "structures_and_vibrations": "B3LYP-D4 in PySCF, in a C-PCM continuum of water with SMD's radii (but at least 2 Å for metals), then converged the lowest candidates, followed each saddle downhill to both its ends by relaxations in short steps, and gave the vibrations, by differences of its forces. Its basis is def2-SVP on H to F, and def2-TZVP on heavier atoms without the main groups' f functions, with diffuse functions on N, chalcogens and halogens. Every structure, vibration and energy here is from DFT or beyond. ", "energies": "Final energies are single points by PySCF, in the def2-TZVPD basis with density fitting, in SMD's continuum of water at 25 °C, with SMD18's radii for Br and I and at least 2 Å for each metal. Elements past Kr have def2's scalar-relativistic core potentials, and there is no other relativity, no spin–orbit coupling and no counterpoise correction. The second continuum is C-PCM, with 1.2 times the van der Waals radii (1.32 Å for H, and at least 2.4 Å for metals) and no surface tensions. The values in a vacuum are on the same structures. There most ions with two or more negative charges don't bind their last electrons, which only the basis holds in. CCSD(T) is a composite estimate of its basis limit in a vacuum, with ωB97M-V's solvation energy added: Hartree–Fock in quadruple zeta, MP2's correlation extrapolated from triple and quadruple zeta (both by PySCF), and Psi4's DLPNO-CCSD(T) less its local MP2 in triple zeta, with its normal cut-offs, but for a tight one on pairs and looser ones on triples. The bases are jun-cc-pV(n+d)Z for H, B to F and Al to Cl, cc-pwCVnZ for the d block, and aug-cc-pwCVnZ less its highest diffuse shell for the heavier p block, with core potentials from Cu on. The d block's outer cores and the heavier p block's d shells are correlated, and other cores are frozen. On 14 small reactions of ours, the local approximation was 0.014 eV (0.6% of their mean size) from canonical CCSD(T) on average, and at most 0.04 eV (3%), and bound every complex a little too weakly.", "charges_and_bond_orders": "Charges, Wiberg's bond orders (both in intrinsic atomic orbitals) and frontier levels are ωB97M-V's in SMD. Atoms are numbered by their lines in that point's own structure, and angles are in degrees.", "free_energies": "A free energy adds to each method's energy the zero-point and thermal terms of a rigid rotor and harmonic oscillator, with Grimme's free-rotor entropy for soft modes, at 1 mol/L. Each state is the lowest arrangement that was found for it, with no symmetry number or entropy of conformers, so values are for one bond. Changes of conformer and of hydrogen bonds, the moves of protons away from an intermediate's centre or within the reactants' and products' complexes, and a metal's uptake of water are all taken to be fast.", "barriers_and_rates": "The barrier is the largest rise in free energy along the path, from the separate reactants, their complex, or any intermediate that is reached before that rise's top. B3LYP-D4, with estimated thermal terms, judges which minima off the path are so reached. But where such a minimum seemed deep enough to raise the barrier, and its way in lay within about 30 kJ/mol of that top, ωB97M-V at 25 °C settles it for all methods. Every method's barrier is along the path that is lowest by ωB97M-V, which needn't be its own lowest. Rates are Eyring's, with no tunnelling or recrossing. The continuum is that of pure water at 25 °C at every temperature, which is a rough stand-in for a hot or concentrated bath, and its own entropy is counted in the energy. Bringing molecules together costs a gas's entropy here, so a barrier from the separate reactants probably grows too fast with temperature, by roughly 15 kJ/mol in 100 K, and these rates give no reliable activation energy."}, "known_errors": "These calculations missed their check against measurements, in every method. On 31 measured rates of molecules in water, ωB97M-V's barriers are 13 kJ/mol (17%) off on average, which is over a hundredfold in rate. It orders 49 of 53 clearly different pairs of molecules' rates rightly, but its differences are about as far off as the measured ones are large. Against 19 etch rates of Si, Ge and their compounds, each taken as one site's barrier, it's 27 kJ/mol (30%) off, and orders only 16 of 21 clear pairs rightly, so it doesn't predict selectivities. Its 22 activation energies are 30 kJ/mol (51%) too low on average. No molecule tested an oxidation, fluoride's attack on Si, or any bond of Si or Ge but Si–O, and nothing tested HfO₂, ZrO₂, a low-k film or any III–V compound but AlN. For bonds of Ge, ωB97M-V rightly makes SiGe slower than Si in TMAH, but with a barrier 40 kJ/mol (46%) too high. That of Ge in H₂O₂ is 57 (83%) too high, which wrongly makes it slower than Si there, though it really etches far faster. In our own tests, three new searches in place of the one, with an earlier and less thorough way of following them up, moved 102 barriers by 4 kJ/mol (6%) on average, 13 of them by over 10, and by at most 26. Converging and vibrating the structures again in a triple-zeta basis on every atom moved 21 smaller cases' barriers by 1.2 kJ/mol (1.4%) on average, and by at most 4. The forces leave out the grid's response. Adding it, on a finer grid, moved 34 structures' free energies by 0.3 kJ/mol on average (0.4% of a typical barrier), and by at most 3.", "separate_reactants": {"about": "The zero of every level is the cluster alone at 1 mol/L, and the etchant together with its waters at 1 mol/L, each in the continuum. The etchant's waters are arranged as in a further search, for forms with fewer hydrogen bonds, whose softer vibrations lower the free energy. ", "cluster": {"centre": "Ge2", "centre's_charge": 0.85, "centre's_neighbours": [{"atoms": "Ge2–Si5", "group": "SiH₃, which leaves", "length_ang": 2.409, "bond_order": 0.93, "charge": 0.41}, {"atoms": "Ge2–O1", "group": "OH", "length_ang": 1.83, "bond_order": 0.74, "charge": -0.89, "hydrogen_bonds_accepted": 0, "angle_from_the_leaving_atom": 109}, {"atoms": "Ge2–O3", "group": "OH", "length_ang": 1.83, "bond_order": 0.74, "charge": -0.89, "hydrogen_bonds_accepted": 0, "angle_from_the_leaving_atom": 110}, {"atoms": "Ge2–Si4", "group": "SiH₃", "length_ang": 2.398, "bond_order": 0.96, "charge": 0.44, "angle_from_the_leaving_atom": 123}], "highest_filled_eV": -9.511, "lowest_empty_eV": 0.824}, "etchant_with_its_waters": {"molecules": "H₂NO⁻ + 3 H₂O", "highest_filled_eV": -8.154, "imaginary_modes_counted_as_real_per_cm": ["20i"]}}, "mechanism": "associative: the centre takes a new group, and the bond breaks afterwards", "lowest_path_found": [{"point": "the reactants' complex", "molecules": "GeSi₂H₇O₂⁻ + H₃NO + 3 H₂O", "free_energy_at_25_C_kJ_per_mol": {"ωB97M-V": 4.5, "PBE0-D3(BJ)": -2.3, "r²SCAN-D4": -5.4, "LC-ωPBE-D3(BJ)": 4.9, "ωB97M-V in C-PCM": -4.2}, "energy_without_thermal_terms_by_ωB97M-V_kJ_per_mol": -68.7, "centre": "Ge2", "centre's_charge": 0.83, "centre's_neighbours": [{"atoms": "Ge2–Si5", "group": "SiH₃, which leaves", "length_ang": 2.41, "bond_order": 0.93, "charge": 0.39}, {"atoms": "Ge2–O1", "group": "OH", "length_ang": 1.848, "bond_order": 0.7, "charge": -0.89, "hydrogen_bonds_accepted": 1, "angle_from_the_leaving_atom": 104}, {"atoms": "Ge2–O3", "group": "O", "length_ang": 1.773, "bond_order": 0.89, "charge": -0.96, "hydrogen_bonds_accepted": 3, "angle_from_the_leaving_atom": 112}, {"atoms": "Ge2–Si4", "group": "SiH₃", "length_ang": 2.412, "bond_order": 0.92, "charge": 0.37, "angle_from_the_leaving_atom": 118}]}, {"point": "saddle 1", "what": "Between the two ends of its descents, Ge2–O6 forms and H12 moves from N7 to O3.", "unstable_mode_per_cm": "893i", "that_mode_mostly_changes": ["O3–H12", "N7–H12"], "free_energy_at_25_C_kJ_per_mol": {"ωB97M-V": 24.6, "PBE0-D3(BJ)": 16.7, "r²SCAN-D4": 9.7, "LC-ωPBE-D3(BJ)": 22.6, "ωB97M-V in C-PCM": 27.0}, "energy_without_thermal_terms_by_ωB97M-V_kJ_per_mol": -42.8, "centre": "Ge2", "centre's_charge": 0.85, "centre's_neighbours": [{"atoms": "Ge2–Si5", "group": "SiH₃, which leaves", "length_ang": 2.401, "bond_order": 0.94, "charge": 0.4}, {"atoms": "Ge2–O1", "group": "OH", "length_ang": 1.854, "bond_order": 0.69, "charge": -0.91, "hydrogen_bonds_accepted": 0, "angle_from_the_leaving_atom": 103}, {"atoms": "Ge2–O3", "group": "OH", "length_ang": 1.791, "bond_order": 0.83, "charge": -0.95, "hydrogen_bonds_accepted": 1, "angle_from_the_leaving_atom": 112}, {"atoms": "Ge2–Si4", "group": "SiH₃", "length_ang": 2.415, "bond_order": 0.92, "charge": 0.36, "angle_from_the_leaving_atom": 117}, {"atoms": "Ge2–O6", "group": "O(N)", "length_ang": 3.088, "bond_order": 0.05, "charge": -0.67, "hydrogen_bonds_accepted": 2, "angle_from_the_leaving_atom": 66}], "other_changing_bonds": [{"atoms": "O3–H12", "length_ang": 1.216, "bond_order": 0.42}, {"atoms": "N7–H12", "length_ang": 1.282, "bond_order": 0.44}]}, {"point": "intermediate 1", "what": "an adduct", "molecules": "GeSi₂H₁₀NO₃⁻ + 3 H₂O", "free_energy_at_25_C_kJ_per_mol": {"ωB97M-V": 9.7, "PBE0-D3(BJ)": 14.8, "r²SCAN-D4": 7.4, "LC-ωPBE-D3(BJ)": 16.8, "ωB97M-V in C-PCM": 9.2}, "energy_without_thermal_terms_by_ωB97M-V_kJ_per_mol": -68.2, "centre": "Ge2", "centre's_charge": 0.86, "centre's_neighbours": [{"atoms": "Ge2–Si5", "group": "SiH₃, which leaves", "length_ang": 2.402, "bond_order": 0.93, "charge": 0.38}, {"atoms": "Ge2–O1", "group": "OH", "length_ang": 1.928, "bond_order": 0.57, "charge": -0.96, "hydrogen_bonds_accepted": 0, "angle_from_the_leaving_atom": 99}, {"atoms": "Ge2–O3", "group": "OH", "length_ang": 1.852, "bond_order": 0.69, "charge": -0.86, "hydrogen_bonds_accepted": 1, "angle_from_the_leaving_atom": 113}, {"atoms": "Ge2–Si4", "group": "SiH₃", "length_ang": 2.403, "bond_order": 0.93, "charge": 0.39, "angle_from_the_leaving_atom": 123}, {"atoms": "Ge2–O6", "group": "O(N)", "length_ang": 2.17, "bond_order": 0.33, "charge": -0.61, "hydrogen_bonds_accepted": 2, "angle_from_the_leaving_atom": 90}], "imaginary_modes_counted_as_real_per_cm": ["67i"]}, {"point": "saddle 2", "what": "Between the two ends of its descents, Ge2–Si5 breaks.", "unstable_mode_per_cm": "38i", "that_mode_mostly_changes": ["Ge2–Si5"], "free_energy_at_25_C_kJ_per_mol": {"ωB97M-V": 80.0, "PBE0-D3(BJ)": 85.4, "r²SCAN-D4": 83.7, "LC-ωPBE-D3(BJ)": 98.1, "ωB97M-V in C-PCM": 73.4}, "energy_without_thermal_terms_by_ωB97M-V_kJ_per_mol": 3.9, "centre": "Ge2", "centre's_charge": 1.25, "centre's_neighbours": [{"atoms": "Ge2–Si5", "group": "SiH₃, which leaves", "length_ang": 3.56, "bond_order": 0.1, "charge": -0.29}, {"atoms": "Ge2–O1", "group": "OH", "length_ang": 1.795, "bond_order": 0.8, "charge": -0.89, "hydrogen_bonds_accepted": 0, "angle_from_the_leaving_atom": 88}, {"atoms": "Ge2–O3", "group": "OH", "length_ang": 1.813, "bond_order": 0.72, "charge": -0.86, "hydrogen_bonds_accepted": 1, "angle_from_the_leaving_atom": 69}, {"atoms": "Ge2–Si4", "group": "SiH₃", "length_ang": 2.381, "bond_order": 0.93, "charge": 0.43, "angle_from_the_leaving_atom": 73}, {"atoms": "Ge2–O6", "group": "O(N)", "length_ang": 1.852, "bond_order": 0.66, "charge": -0.59, "hydrogen_bonds_accepted": 1, "angle_from_the_leaving_atom": 164}]}, {"point": "intermediate 2", "what": "an intermediate with the bond broken and a new group on the centre", "molecules": "GeSiH₇NO₃ + SiH₃⁻ + 3 H₂O", "free_energy_at_25_C_kJ_per_mol": {"ωB97M-V": 70.7, "PBE0-D3(BJ)": 74.4, "r²SCAN-D4": 73.0, "LC-ωPBE-D3(BJ)": 88.5, "ωB97M-V in C-PCM": 62.6}, "energy_without_thermal_terms_by_ωB97M-V_kJ_per_mol": -2.6, "centre": "Ge2", "centre's_charge": 1.28, "centre's_neighbours": [{"atoms": "Ge2–Si5", "group": "SiH₃, which leaves", "length_ang": 4.037, "bond_order": 0, "charge": -0.28}, {"atoms": "Ge2–O1", "group": "OH", "length_ang": 1.798, "bond_order": 0.76, "charge": -0.86, "hydrogen_bonds_accepted": 1, "angle_from_the_leaving_atom": 53}, {"atoms": "Ge2–O3", "group": "OH", "length_ang": 1.787, "bond_order": 0.82, "charge": -0.88, "hydrogen_bonds_accepted": 0, "angle_from_the_leaving_atom": 152}, {"atoms": "Ge2–Si4", "group": "SiH₃", "length_ang": 2.39, "bond_order": 0.93, "charge": 0.44, "angle_from_the_leaving_atom": 70}, {"atoms": "Ge2–O6", "group": "O(N)", "length_ang": 1.846, "bond_order": 0.66, "charge": -0.6, "hydrogen_bonds_accepted": 1, "angle_from_the_leaving_atom": 96}]}, {"point": "saddle 3", "what": "Between the two ends of its descents, H11 moves from O1 to Si5.", "unstable_mode_per_cm": "1106i", "that_mode_mostly_changes": ["O1–H11", "Si5–H11"], "free_energy_at_25_C_kJ_per_mol": {"ωB97M-V": 77.4, "PBE0-D3(BJ)": 76.5, "r²SCAN-D4": 65.9, "LC-ωPBE-D3(BJ)": 90.4, "ωB97M-V in C-PCM": 65.9}, "energy_without_thermal_terms_by_ωB97M-V_kJ_per_mol": 19.5, "centre": "Ge2", "centre's_charge": 1.27, "centre's_neighbours": [{"atoms": "Ge2–Si5", "group": "SiH₃, which leaves", "length_ang": 4.096, "bond_order": 0, "charge": -0.04}, {"atoms": "Ge2–O1", "group": "OH", "length_ang": 1.778, "bond_order": 0.81, "charge": -0.88, "hydrogen_bonds_accepted": 2, "angle_from_the_leaving_atom": 44}, {"atoms": "Ge2–O3", "group": "OH", "length_ang": 1.804, "bond_order": 0.78, "charge": -0.9, "hydrogen_bonds_accepted": 0, "angle_from_the_leaving_atom": 122}, {"atoms": "Ge2–Si4", "group": "SiH₃", "length_ang": 2.39, "bond_order": 0.93, "charge": 0.42, "angle_from_the_leaving_atom": 73}, {"atoms": "Ge2–O6", "group": "O(N)", "length_ang": 1.839, "bond_order": 0.69, "charge": -0.63, "hydrogen_bonds_accepted": 0, "angle_from_the_leaving_atom": 128}], "other_changing_bonds": [{"atoms": "O1–H11", "length_ang": 1.207, "bond_order": 0.42}, {"atoms": "Si5–H11", "length_ang": 1.874, "bond_order": 0.51}], "other_imaginary_modes_counted_as_real_per_cm": ["30i"]}, {"point": "the products' complex", "molecules": "GeSiH₆NO₃⁻ + SiH₄ + 3 H₂O", "free_energy_at_25_C_kJ_per_mol": {"ωB97M-V": -16.5, "PBE0-D3(BJ)": -1.9, "r²SCAN-D4": -15.9, "LC-ωPBE-D3(BJ)": -6.1, "ωB97M-V in C-PCM": -16.5}, "energy_without_thermal_terms_by_ωB97M-V_kJ_per_mol": -80.4, "centre": "Ge2", "centre's_charge": 1.26, "centre's_neighbours": [{"atoms": "Ge2–Si5", "group": "SiH₄, which leaves", "length_ang": 4.306, "bond_order": 0, "charge": 0.57}, {"atoms": "Ge2–O1", "group": "O", "length_ang": 1.735, "bond_order": 0.99, "charge": -1.02, "hydrogen_bonds_accepted": 2}, {"atoms": "Ge2–O3", "group": "OH", "length_ang": 1.823, "bond_order": 0.73, "charge": -0.91, "hydrogen_bonds_accepted": 0}, {"atoms": "Ge2–Si4", "group": "SiH₃", "length_ang": 2.395, "bond_order": 0.92, "charge": 0.4}, {"atoms": "Ge2–O6", "group": "O(N)", "length_ang": 1.857, "bond_order": 0.64, "charge": -0.64, "hydrogen_bonds_accepted": 0}]}], "barrier": {"at_25_C_kJ_per_mol": {"ωB97M-V": 80.0, "PBE0-D3(BJ)": 87.7, "r²SCAN-D4": 89.1, "LC-ωPBE-D3(BJ)": 98.1, "ωB97M-V in C-PCM": 77.6}, "range_over_the_methods_kJ_per_mol": 20.5, "that_range_as_percent_of_ωB97M-V's_barrier": 26, "by_ωB97M-V_it_runs": "from the separate reactants to saddle 2", "its_parts_by_ωB97M-V_kJ_per_mol": {"energy_in_a_vacuum": -64.6, "the_continuum": 68.5, "zero_point_energy": 15.2, "thermal_enthalpy": -4.5, "minus_T_times_entropy": 65.4}, "the_same_rise_by_the_structures'_B3LYP-D4_kJ_per_mol": 99.1}, "rates": [{"celsius": 25, "barrier_by_ωB97M-V_kJ_per_mol": 80.0, "log10_of_the_rate_per_second_with_1_mol_per_L_of_etchant": {"ωB97M-V": -1.2, "PBE0-D3(BJ)": -2.6, "r²SCAN-D4": -2.8, "LC-ωPBE-D3(BJ)": -4.4, "ωB97M-V in C-PCM": -0.8}, "log10_of_the_dilute_rate_constant_from_the_separate_reactants_by_ωB97M-V_L_per_mol_s": -1.2}, {"celsius": 80, "barrier_by_ωB97M-V_kJ_per_mol": 91.5, "log10_of_the_rate_per_second_with_1_mol_per_L_of_etchant": {"ωB97M-V": -0.7, "PBE0-D3(BJ)": -1.5, "r²SCAN-D4": -1.2, "LC-ωPBE-D3(BJ)": -3.3, "ωB97M-V in C-PCM": 0.3}}], "net_reaction": {"about": "That bond's reaction with the neutral reagent, between separate molecules in the continuum with no explicit water, each at 1 mol/L but for water, which is pure. Against eight measured equilibria, ωB97M-V's net reactions are 28 kJ/mol (109%) too favourable for the four in which HF replaces a borate's OH, and 6 (47%) off on average for the rest.", "smiles": "NO + [OH][Ge]([OH])([SiH3])[SiH3] >> N[O][Ge]([OH])([OH])[SiH3] + [SiH4]", "free_energy_at_25_C_kJ_per_mol": {"ωB97M-V": -34.9, "PBE0-D3(BJ)": -18.3, "r²SCAN-D4": -33.5, "LC-ωPBE-D3(BJ)": -25.1, "CCSD(T)": -31.6, "ωB97M-V in C-PCM": -35.5}, "energy_without_thermal_terms_by_ωB97M-V_kJ_per_mol": -29.3}, "starts_in_the_search": 8405, "series": ["Ge–SiH₃, with OH or SiH₃ on the centre, in which what changes is the number of SiH₃ groups on the centre", "Ge(SiH₃)–SiH₃, with H or OH on the centre, in which what changes is the number of OH groups on the centre", "Ge(SiH₃)–SiH₃, with OH or F on the centre, in which what changes is the number of F groups on the centre", "M(OH)₂ with two M′H₃ groups, one of which leaves, in which what changes is the elements M and M′", "Ge(SiH₃)(OH)₂–SiH₃ with each etchant"], "structures_ang": {"the separate cluster": ["O -0.869 -1.745 0.795", "Ge -0.064 -0.153 0.389", "O 0.074 0.758 1.970", "Si 2.197 -0.765 -0.128", "Si -1.464 1.079 -1.136", "H -1.830 -1.659 0.901", "H -0.764 1.171 2.234", "H 2.761 -1.532 1.010", "H 2.994 0.466 -0.354", "H 2.204 -1.599 -1.355", "H -0.835 2.392 -1.423", "H -1.609 0.303 -2.392", "H -2.795 1.282 -0.510"], "the reactants' complex": ["O 0.821 -1.287 1.026", "Ge 0.481 -0.577 -0.647", "O -0.559 0.828 -0.355", "Si -0.751 -2.253 -1.867", "Si 2.652 0.050 -1.484", "O -2.146 0.376 1.667", "N -1.575 -0.751 2.330", "O -2.551 1.119 -2.052", "O 0.702 2.719 0.936", "O 2.176 0.774 2.340", "H -0.027 -1.207 1.552", "H -1.534 0.553 0.876", "H -2.047 -2.508 -1.185", "H -1.023 -1.808 -3.260", "H 0.013 -3.528 -1.924", "H 2.592 0.203 -2.962", "H 3.659 -0.994 -1.159", "H 3.083 1.341 -0.889", "H -2.295 -1.479 2.335", "H -1.447 -0.473 3.307", "H -1.768 1.014 -1.426", "H -2.153 1.236 -2.927", "H 0.043 3.136 1.510", "H 0.191 2.011 0.418", "H 1.755 -0.018 1.934", "H 1.705 1.521 1.906"], "saddle 1": ["O -1.325 -1.140 -2.973", "Ge -0.461 -0.567 -1.436", "O -1.665 0.462 -0.600", "Si 1.474 0.677 -2.171", "Si -0.043 -2.617 -0.258", "O 0.336 -0.150 1.519", "N -1.033 0.081 1.766", "O -1.103 3.055 -0.526", "O 1.322 -1.653 3.390", "O 1.105 2.386 1.157", "H -1.557 -0.397 -3.552", "H -1.500 0.308 0.595", "H 2.539 0.660 -1.137", "H 1.126 2.086 -2.491", "H 2.009 0.032 -3.401", "H 1.375 -2.704 0.167", "H -0.308 -3.771 -1.166", "H -0.943 -2.759 0.914", "H -1.149 0.863 2.423", "H -1.451 -0.745 2.213", "H -1.335 2.082 -0.626", "H -0.804 3.333 -1.404", "H 0.935 -1.077 2.645", "H 1.178 -2.565 3.102", "H 0.390 2.705 0.567", "H 0.890 1.416 1.283"], "intermediate 1": ["O -0.778 -0.819 -2.709", "Ge -0.331 -0.574 -0.850", "O -1.880 0.400 -0.559", "Si 1.751 0.456 -1.467", "Si -0.506 -2.856 -0.124", "O 0.126 0.025 1.185", "N -1.058 0.053 1.990", "O -1.400 3.028 -1.025", "O 2.076 -1.383 2.273", "O 0.576 2.702 1.008", "H -1.664 -1.198 -2.809", "H -1.963 0.413 0.430", "H 2.414 -0.386 -2.500", "H 2.687 0.599 -0.324", "H 1.511 1.798 -2.062", "H 0.800 -3.544 -0.318", "H -1.525 -3.586 -0.929", "H -0.878 -2.969 1.311", "H -0.914 0.779 2.698", "H -1.099 -0.834 2.504", "H -1.612 2.061 -0.920", "H -0.971 3.093 -1.891", "H 1.343 -0.838 1.856", "H 2.884 -1.073 1.838", "H -0.072 2.935 0.310", "H 0.482 1.717 1.084"], "saddle 2": ["O -0.669 -1.305 1.860", "Ge -0.371 -0.483 0.292", "O 0.427 1.116 0.597", "Si -2.166 -0.641 -1.264", "Si -2.783 1.950 1.259", "O 1.060 -1.365 -0.486", "N 2.312 -1.257 0.215", "O 1.511 -0.552 -3.065", "O 1.891 -1.314 2.969", "O 1.865 1.916 -1.689", "H 0.150 -1.308 2.412", "H -0.347 1.699 0.814", "H -3.434 -0.754 -0.511", "H -2.125 0.579 -2.098", "H -1.966 -1.847 -2.110", "H -3.643 0.991 2.076", "H -2.856 3.136 2.219", "H -3.870 2.415 0.295", "H 2.832 -2.091 -0.073", "H 2.803 -0.459 -0.205", "H 0.680 -0.595 -3.561", "H 1.299 -0.943 -2.183", "H 2.161 -1.249 2.010", "H 2.119 -0.455 3.355", "H 1.363 1.691 -0.875", "H 1.757 1.123 -2.255"], "intermediate 2": ["O -1.093 0.384 -0.480", "Ge -0.203 0.274 1.078", "O -1.439 -0.168 2.292", "Si 1.146 2.151 1.685", "Si 1.004 2.214 -2.250", "O 0.941 -1.165 0.905", "N 0.316 -2.413 0.555", "O -3.249 -1.156 -1.093", "O 3.047 -0.634 -0.847", "O -2.436 -2.521 1.217", "H -0.538 0.940 -1.124", "H -1.937 -0.977 2.013", "H 1.457 2.045 3.131", "H 2.382 2.105 0.875", "H 0.358 3.371 1.406", "H 1.405 3.619 -1.813", "H 0.840 2.510 -3.737", "H 2.427 1.654 -2.343", "H -1.483 -2.609 0.953", "H 2.318 -0.812 -0.212", "H -4.045 -0.612 -1.000", "H -2.494 -0.537 -0.927", "H 0.851 -3.115 1.074", "H 2.746 0.148 -1.343", "H -2.859 -2.132 0.418", "H 0.539 -2.564 -0.435"], "saddle 3": ["O -0.338 0.339 -0.423", "Ge 0.565 0.039 1.079", "O -0.560 0.194 2.480", "Si 2.533 1.354 1.409", "Si 0.706 2.817 -1.928", "O 1.097 -1.721 1.015", "N 0.027 -2.664 0.800", "O -3.001 -0.053 -0.420", "O -0.161 -1.689 -2.246", "O -2.465 -1.745 1.749", "H 0.064 1.314 -1.011", "H -1.337 -0.404 2.365", "H 3.143 0.989 2.710", "H 3.469 1.071 0.297", "H 2.133 2.780 1.404", "H 2.208 2.949 -2.064", "H 0.362 4.179 -1.364", "H 0.281 2.999 -3.370", "H -1.635 -2.173 1.406", "H -0.196 -0.939 -1.600", "H -3.201 -0.516 -1.247", "H -2.021 0.127 -0.457", "H 0.356 -3.521 1.253", "H 0.736 -1.655 -2.609", "H -2.790 -1.220 0.982", "H 0.026 -2.850 -0.210"], "the products' complex": ["O -0.899 0.684 -0.038", "Ge 0.215 0.229 1.212", "O -0.678 -0.239 2.731", "Si 1.963 1.756 1.801", "Si 1.632 0.107 -2.853", "O 1.122 -1.313 0.715", "N 0.268 -2.401 0.317", "O -2.264 -2.333 1.567", "O -3.309 -0.280 0.005", "O -0.534 3.117 -0.962", "H 2.462 0.498 -1.690", "H -1.336 -0.938 2.522", "H 2.889 1.111 2.766", "H 2.703 2.141 0.576", "H 1.356 2.959 2.420", "H 0.878 -1.132 -2.540", "H 2.510 -0.139 -4.025", "H 0.683 1.200 -3.176", "H -0.663 2.177 -0.618", "H -2.368 0.107 -0.035", "H -1.400 -2.445 1.087", "H -2.753 -1.685 1.008", "H 0.781 -3.242 0.600", "H -3.515 -0.544 -0.904", "H -0.019 3.011 -1.775", "H 0.278 -2.405 -0.710"]}, "run_times": ["search by a learned potential (OrbMol-v2) plus a model of solvation (26 atoms): 635 s on 32 vCPUs (Intel Xeon).", "convergence of saddles, with the descents to their ends, by B3LYP-D4 in C-PCM water, in PySCF, 4 runs (26 atoms): 703 to 1,004 s each on 8 vCPUs (AMD EPYC, Intel Xeon).", "relaxation of the lowest candidates by B3LYP-D4 in C-PCM water, in PySCF, 4 runs (26 atoms): 345 to 527 s each on 8 vCPUs (AMD EPYC, Intel Xeon).", "vibrations by B3LYP-D4 in C-PCM water, in PySCF, 9 runs (13 to 26 atoms): 73 to 1,328 s each on 16 vCPUs (AMD EPYC, Intel Xeon).", "def2-TZVPD single points in PySCF, in four functionals in SMD water, and in ωB97M-V also in C-PCM and a vacuum, 14 runs (5 to 26 atoms): 28 to 898 s each on 4 vCPUs (AMD EPYC).", "search by a learned potential (OrbMol-v2) plus a model of solvation, 3 runs (13 atoms): 35 to 217 s each on 16 vCPUs (AMD EPYC).", "relaxation of the lowest candidates by B3LYP-D4 in C-PCM water, in PySCF, 5 runs (5 to 13 atoms): 15 to 184 s each on 4 vCPUs (AMD EPYC).", "vibrations by B3LYP-D4 in C-PCM water, in PySCF, 3 runs (5 to 13 atoms): 13 to 181 s each on 4 vCPUs (AMD EPYC).", "search by a learned potential (OrbMol-v2) plus a model of solvation, 2 runs (5 atoms): 16 to 72 s each on 4 vCPUs (AMD EPYC)."]}